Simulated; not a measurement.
{"formula": "TlLaIn2Cl6", "space_group": "R3", "property": "orbital make-up of the electronic states", "method": {"name": "r²SCAN+rVV10, with Löwdin's projections of the states", "program": "our DFT code", "known_error": "In our tests on 61 crystals, our DFT code and VASP agreed within 0.05 eV on a centre and 1 point on a share nine times in ten, but another choice of orbitals often changes a share by 10 to 60% of itself, and typically moves a centre by 0.1 eV, or by 0.3 for an early metal's d and 0.7 for a metal's p."}, "notes": ["Our DFT code projects the states on free atoms' orbitals, made orthogonal by Löwdin's method, and our own script averages over energy, so counts and shares are approximate.", "A shell's centre is the mean energy of the middle 80% of its filled states, over all its element's atoms, and its marks are the means around their 10% and 90% points. Its count includes its share of the bonds, so a formally empty shell has one too.", "Energies are from the valence-band top, and states are counted down to −12 eV, or −17 for Tl 6s, Tl 6p, La 5d, In 5s, In 5p and Cl 3p. A shell may have gaps between its marks, so its centre is a mean and needn't be a level. Weight in a distant band can pull a mark far out, and the centre too.", "The shares of the highest filled and the lowest empty state are means over any states that are degenerate with them. Those within 0.3 eV can differ, since a flatter band nearby can outweigh that state.", "The rest of the states lies in shells that aren't named, such as most elements' outer s, or in no orbital, as between the atoms. Most metals' empty p shells aren't projected on, so their neighbours' counts and shares take in part of that weight.", "The d shell of La is wide enough to take in part of the neighbours' states, so its weight in the filled states can be too high.", "The f shell of La is empty in the free atom, so its count is mixed in from other states, and its weight in the filled states depends much on the projection.", "r²SCAN puts the empty f levels of La too low, so their share of the lowest empty states can be too high.", "These states are calculated without spin–orbit coupling, which would split In 5p and Tl 6p.", "The remaining notes are on the crystal's structure and ground state.", "Without spin–orbit coupling, the gap in r²SCAN+rVV10 of a halide of Tl or Pb is typically about 10% too narrow.", "With spin–orbit coupling a gap in r²SCAN+rVV10 is usually too narrow, so it needn't be nearer the real one than the gap without."], "caution": "The crystal's structure or ground state is in some doubt; see the notes after the results.", "values": {"filled_shells": {"Tl 6s": {"electrons_per_atom": 1.9, "centre_eV": -3.65, "lower_mark_eV": -5.1, "upper_mark_eV": -0.9}, "Tl 6p": {"electrons_per_atom": 0.8, "centre_eV": null, "lower_mark_eV": null, "upper_mark_eV": -1.4}, "La 5d": {"electrons_per_atom": 1.5, "centre_eV": null, "lower_mark_eV": null, "upper_mark_eV": -1.8}, "La 4f": {"electrons_per_atom": 0.2, "centre_eV": -2.17, "lower_mark_eV": -3.4, "upper_mark_eV": -0.6}, "In 5s": {"electrons_per_atom": 1.9, "centre_eV": -1.96, "lower_mark_eV": -4.6, "upper_mark_eV": -0.2}, "In 5p": {"electrons_per_atom": 0.8, "centre_eV": null, "lower_mark_eV": null, "upper_mark_eV": -1.3}, "Cl 3p": {"electrons_per_atom": 5.4, "centre_eV": -2.59, "lower_mark_eV": -3.9, "upper_mark_eV": -1.5}}, "shares_within_0.3_eV_of_the_valence_band_top_percent": {"In 5s": 48, "Cl 3p": 36, "Tl 6s": 6, "In 5p": 4, "Tl 6p": 2, "La 5d": 2, "La 4f": 1, "the rest": 1}, "shares_within_0.3_eV_of_the_conduction_band_bottom_percent": {"La 4f": 69, "In 5p": 13, "Tl 6p": 6, "La 5d": 5, "Cl 3p": 2, "In 5s": 1, "the rest": 4}, "shares_of_the_highest_filled_state_percent": {"In 5s": 46, "Cl 3p": 40, "Tl 6s": 4, "In 5p": 4, "Tl 6p": 2, "La 4f": 1, "the rest": 2}, "shares_of_the_lowest_empty_state_percent": {"In 5p": 37, "Tl 6p": 19, "La 4f": 18, "La 5d": 12, "Cl 3p": 3, "In 5s": 2, "the rest": 10}}, "structure": {"cell": {"a": 8.078, "c": 16.507}, "sites": [["Tl", "3a", 0, 0, 0], ["La", "3a", 0, 0, 0.467], ["In", "3a", 0, 0, 0.222], ["In", "3a", 0, 0, 0.7432], ["Cl", "9b", -0.0163, 0.5884, 0.1993], ["Cl", "9b", 0.0796, 0.4159, 0.0164]], "relaxed_in": "r²SCAN+rVV10", "starting_structure": "a calculated one from the Alexandria database"}, "ground_state": {"method": "r²SCAN+rVV10", "program": "our DFT code", "energy_above_hull_meV_per_atom": 89, "magnetic_order": "none"}, "notes_on_the_results": {"notes": ["Part of Tl 6p lies far down, among the s bands, which pull its lower mark down to −14.9 eV, and can pull its centre too, which comes out at −4.83 eV, so neither is given as a value.", "Part of La 5d lies far down, among the s bands, which pull its lower mark down to −14.8 eV, and can pull its centre too, which comes out at −4.57 eV, so neither is given as a value.", "Part of In 5p lies far down, among the s bands, which pull its lower mark down to −15.1 eV, and can pull its centre too, which comes out at −4.87 eV, so neither is given as a value.", "The remaining notes are on the crystal's structure and ground state.", "The crystal's relaxation moved far from the starting structure."]}, "run_times": {"this_property": ["Our DFT code, r²SCAN+rVV10 single point with density of states (10 atoms, 4×4×4 k-mesh, 9×9×9 k-mesh for the density of states): 29 s on 16 vCPUs (AMD EPYC)."]}}